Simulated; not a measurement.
{"formula": "BaCuGe", "space_group": "P2_13", "property": "Bader charges", "method": {"name": "r²SCAN, with Bader's analysis of the density", "program": "our DFT code", "known_error": "In our tests on over 100 crystals, our DFT code's and VASP's mean charges of an element differed by 0.01 e in the median, and by about 0.3 e at most, in perchlorates, where our DFT code's match a calculation with all the electrons."}, "notes": ["A Bader charge is not an oxidation state: in a salt it's usually smaller, and in an alloy it also counts how the atoms share the space.", "Our own script averages the atoms' charges, and gives any maximum of the density on a bond between two like atoms of a non-metal or metalloid to those atoms.", "Electrons between the atoms, as in an electride, count as an atom's unless the density has a maximum there."], "structure": {"cell": {"a": 6.71}, "sites": [["Ba", "4a", 0.1228, 0.1228, 0.1228], ["Cu", "4a", 0.3995, 0.3995, 0.3995], ["Ge", "4a", 0.8377, 0.8377, 0.8377]], "relaxed_in": "r²SCAN", "starting_structure": "a calculated one from the Alexandria database"}, "values": {"mean_charges_e": {"Ba": 1.2, "Cu": -0.37, "Ge": -0.83}, "mean_basin_volumes_Å3": {"Ba": 28.2, "Cu": 19.9, "Ge": 27.4}}, "ground_state": {"method": "r²SCAN", "program": "our DFT code", "energy_above_hull_meV_per_atom": 41, "magnetic_order": "none"}, "run_times": {"this_property": ["Our DFT code, r²SCAN single point with Bader charges (12 atoms, 432 k-points): 67 s on 4 vCPUs (Intel Xeon)."]}}